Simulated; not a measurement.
{"material": "amorphous Al₀.₆Sc₀.₄O₁.₂₉N₀.₁₄ on GaN", "family": "amorphous insulators on GaN and silicon carbide", "design": {"channel": "GaN", "host": "Al", "guest": "Sc", "share": 0.4, "nitrogen": 0.1}, "what": "one periodic stack of amorphous Al₀.₆Sc₀.₄O₁.₂₉N₀.₁₄ and GaN(0001), with two interfaces", "formula": "Al30Ga120Sc20H18N128O72", "method": "Quenched from the melt with the learned potential PET-MAD, and partly relaxed in r²SCAN with the channel's inner planes held. The barriers use this stack's line-up, HSE06 edges for the channel, and dielectric-dependent PBE0 edges for the vibrating glass. The channel is two mirrored halves, whose backs are capped with hydrogen and face each other across a gap.", "check_against_measurements": {"summary": "Barriers for holes were compared with 18 photoemission values from three groups, mostly of simple oxides on GaN. A change of insulator within one group's values was 0.63 eV off, against 1.03 eV for predicting no change, but among the metal oxides alone it was hardly better than predicting no change. Barriers for electrons failed the same check (1.6 eV off, no better than no change), and oxynitrides, the interface's own dipole and the other properties are unchecked.", "properties": {"barrier for holes": {"bar": "missed, with an error in a change of 0.63 eV, where 0.5 was allowed and predicting no change gives 1.03", "least_change_taken_as_resolved": "0.65 eV"}}, "failed": {"barrier for electrons": "an error in a change of 1.63 eV, against a bar of 0.50 and 1.60 for predicting no change"}}, "known_limit": "Against 12 measured cases on GaN and SiC, ten of this method's conduction edges were within about 0.8 eV, as often high as low. MgO's was about 3 eV too low, and that of an oxide of Al and Ti 1.5 eV too high. So a change in the barrier for electrons between insulators was no better than predicting none.", "caveats": ["By our own rule, a cell is partly crystallised if its cations' strongest Bragg peak is over half a perfect crystal's. Glassy ones have 0.15 to 0.4 of it, and some lie between.", "The hybrid's gaps of these glasses can miss those of real films by about 2 eV either way. Silica's is 9.9 eV against a measured 8.9 (Afanas'ev and Stesmans, 2000), and MgO's barriers on GaN are 2.3 eV for holes and 0.1 for electrons, against a measured 1.2 and 2.8 (Supardan and colleagues, 2019)."], "against_photoemission": "This very pair wasn't compared. In the check's Al₂O₃ on GaN, the insulator's conduction edge over the channel's valence edge is 0.13 eV above the median of 3 series of measurements (whose values span 0.8 eV), and the barrier for holes is within 0.1 eV of the median of 2 series of measurements (whose values span 0.8 eV). In the check's Al₀.₆₄Ti₀.₃₆O₁.₆₈ on GaN, the insulator's conduction edge over the channel's valence edge is 1.55 eV above one group's measured value, and the barrier for holes is 0.66 eV above one group's measured value. Nitrogen moves the valence edge, and this design may miss by another amount.", "quench_ps": 13.8, "partly_crystallised": false, "strongest_bragg_peak_of_the_cations": 0.221, "barriers_ev": {"electrons": 2.15, "holes": 0.621}, "r2scan_gap_at_one_k_point_ev": 1.56, "largest_force_left_ev_angstrom": 0.102, "structure_from_learned_potential": {"lattice_angstrom": [[9.567, 5.524, 0.0], [-9.567, 5.524, 0.0], [0.0, 0.0, 46.341]], "sites_fractional": [["Ga", 0.9953, 0.4922, 0.6047], ["Ga", 0.1637, 0.8268, 0.6019], ["Ga", 0.0037, 0.9972, 0.6045], ["Ga", 0.1673, 0.3301, 0.6056], ["Ga", 0.3342, 0.6627, 0.6051], ["Ga", 0.332, 0.158, 0.6043], ["Ga", 0.5047, 0.4943, 0.6069], ["Ga", 0.6613, 0.8266, 0.6059], ["Ga", 0.4987, 0.9953, 0.604], ["Ga", 0.668, 0.3264, 0.6057], ["Ga", 0.8331, 0.6657, 0.6067], ["Ga", 0.8335, 0.1605, 0.6044], ["N", 0.1638, 0.6581, 0.5913], ["N", 0.3321, 0.9938, 0.5901], ["N", 0.1696, 0.1654, 0.5909], ["N", 0.3373, 0.496, 0.5929], ["N", 0.4984, 0.8295, 0.5907], ["N", 0.5006, 0.3263, 0.5923], ["N", 0.6643, 0.6622, 0.592], ["N", 0.8326, 0.9926, 0.5924], ["N", 0.6674, 0.1614, 0.591], ["N", 0.8301, 0.4965, 0.592], ["N", 0.9967, 0.8289, 0.5906], ["N", 0.0011, 0.329, 0.5911], ["Ga", 0.1664, 0.665, 0.5491], ["Ga", 0.3336, 0.9996, 0.5485], ["Ga", 0.1672, 0.1668, 0.5491], ["Ga", 0.3343, 0.4994, 0.5501], ["Ga", 0.5, 0.8329, 0.5491], ["Ga", 0.5004, 0.3328, 0.5497], ["Ga", 0.6663, 0.666, 0.5499], ["Ga", 0.833, 0.9987, 0.5497], ["Ga", 0.6669, 0.1663, 0.5491], ["Ga", 0.8328, 0.4999, 0.5497], ["Ga", 0.9986, 0.8325, 0.5489], ["Ga", 0.0005, 0.333, 0.5492], ["N", 0.0, 0.5, 0.5356], ["N", 0.1667, 0.8333, 0.5356], ["N", 0.0, 0.0, 0.5356], ["N", 0.1667, 0.3333, 0.5356], ["N", 0.3333, 0.6667, 0.5356], ["N", 0.3333, 0.1667, 0.5356], ["N", 0.5, 0.5, 0.5356], ["N", 0.6667, 0.8333, 0.5356], ["N", 0.5, 0.0, 0.5356], ["N", 0.6667, 0.3333, 0.5356], ["N", 0.8333, 0.6667, 0.5356], ["N", 0.8333, 0.1667, 0.5356], ["Ga", 0.0, 0.5, 0.4934], ["Ga", 0.1667, 0.8333, 0.4934], ["Ga", 0.0, 0.0, 0.4934], ["Ga", 0.1667, 0.3333, 0.4934], ["Ga", 0.3333, 0.6667, 0.4934], ["Ga", 0.3333, 0.1667, 0.4934], ["Ga", 0.5, 0.5, 0.4934], ["Ga", 0.6667, 0.8333, 0.4934], ["Ga", 0.5, 0.0, 0.4934], ["Ga", 0.6667, 0.3333, 0.4934], ["Ga", 0.8333, 0.6667, 0.4934], ["Ga", 0.8333, 0.1667, 0.4934], ["N", 0.1667, 0.6667, 0.4796], ["N", 0.3333, 1.0, 0.4796], ["N", 0.1667, 0.1667, 0.4796], ["N", 0.3333, 0.5, 0.4796], ["N", 0.5, 0.8333, 0.4796], ["N", 0.5, 0.3333, 0.4796], ["N", 0.6667, 0.6667, 0.4796], ["N", 0.8333, 1.0, 0.4796], ["N", 0.6667, 0.1667, 0.4796], ["N", 0.8333, 0.5, 0.4796], ["N", 0.0, 0.8333, 0.4796], ["N", 1.0, 0.3333, 0.4796], ["Ga", 0.1667, 0.6667, 0.4373], ["Ga", 0.3333, 1.0, 0.4373], ["Ga", 0.1667, 0.1667, 0.4373], ["Ga", 0.3333, 0.5, 0.4373], ["Ga", 0.5, 0.8333, 0.4373], ["Ga", 0.5, 0.3333, 0.4373], ["Ga", 0.6667, 0.6667, 0.4373], ["Ga", 0.8333, 1.0, 0.4373], ["Ga", 0.6667, 0.1667, 0.4373], ["Ga", 0.8333, 0.5, 0.4373], ["Ga", 0.0, 0.8333, 0.4373], ["Ga", 1.0, 0.3333, 0.4373], ["N", 0.0, 0.5, 0.4235], ["N", 0.1667, 0.8333, 0.4235], ["N", 0.0, 0.0, 0.4235], ["N", 0.1667, 0.3333, 0.4235], ["N", 0.3333, 0.6667, 0.4235], ["N", 0.3333, 0.1667, 0.4235], ["N", 0.5, 0.5, 0.4235], ["N", 0.6667, 0.8333, 0.4235], ["N", 0.5, 0.0, 0.4235], ["N", 0.6667, 0.3333, 0.4235], ["N", 0.8333, 0.6667, 0.4235], ["N", 0.8333, 0.1667, 0.4235], ["Ga", 0.0, 0.5, 0.3813], ["Ga", 0.1667, 0.8333, 0.3813], ["Ga", 0.0, 0.0, 0.3813], ["Ga", 0.1667, 0.3333, 0.3813], ["Ga", 0.3333, 0.6667, 0.3813], ["Ga", 0.3333, 0.1667, 0.3813], ["Ga", 0.5, 0.5, 0.3813], ["Ga", 0.6667, 0.8333, 0.3813], ["Ga", 0.5, 0.0, 0.3813], ["Ga", 0.6667, 0.3333, 0.3813], ["Ga", 0.8333, 0.6667, 0.3813], ["Ga", 0.8333, 0.1667, 0.3813], ["N", 0.1667, 0.6667, 0.3675], ["N", 0.3333, 1.0, 0.3675], ["N", 0.1667, 0.1667, 0.3675], ["N", 0.3333, 0.5, 0.3675], ["N", 0.5, 0.8333, 0.3675], ["N", 0.5, 0.3333, 0.3675], ["N", 0.6667, 0.6667, 0.3675], ["N", 0.8333, 1.0, 0.3675], ["N", 0.6667, 0.1667, 0.3675], ["N", 0.8333, 0.5, 0.3675], ["N", 0.0, 0.8333, 0.3675], ["N", 1.0, 0.3333, 0.3675], ["H", 0.3333, 1.0, 0.3455], ["H", 0.1667, 0.1667, 0.3455], ["H", 0.3333, 0.5, 0.3455], ["H", 0.5, 0.8333, 0.3455], ["H", 0.6667, 0.6667, 0.3455], ["H", 0.6667, 0.1667, 0.3455], ["H", 0.8333, 0.5, 0.3455], ["H", 0.0, 0.8333, 0.3455], ["H", 1.0, 0.3333, 0.3455], ["Ga", 0.9994, 0.5025, 0.0021], ["Ga", 0.1676, 0.8379, 0.0068], ["Ga", 0.9961, 0.0017, 0.9976], ["Ga", 0.166, 0.3382, 0.0013], ["Ga", 0.3385, 0.6711, 0.0024], ["Ga", 0.3351, 0.176, 0.9984], ["Ga", 0.5035, 0.5052, 0.0015], ["Ga", 0.673, 0.8375, 0.0016], ["Ga", 0.5115, 0.0077, 0.9972], ["Ga", 0.6713, 0.3392, 0.0006], ["Ga", 0.8364, 0.671, 0.0], ["Ga", 0.837, 0.173, 0.0006], ["N", 0.1703, 0.6714, 0.0145], ["N", 0.3389, 0.0068, 0.0109], ["N", 0.1657, 0.1683, 0.0124], ["N", 0.3351, 0.503, 0.0155], ["N", 0.5044, 0.8402, 0.0135], ["N", 0.5019, 0.3369, 0.0139], ["N", 0.6698, 0.6695, 0.0148], ["N", 0.8349, 0.0044, 0.0147], ["N", 0.668, 0.1717, 0.0144], ["N", 0.8358, 0.5041, 0.0151], ["N", 0.0024, 0.8387, 0.0146], ["N", 0.0034, 0.3392, 0.0152], ["Ga", 0.1668, 0.6657, 0.0572], ["Ga", 0.3367, 0.0032, 0.0558], ["Ga", 0.166, 0.1662, 0.0552], ["Ga", 0.3336, 0.4997, 0.0568], ["Ga", 0.5014, 0.8352, 0.0559], ["Ga", 0.5007, 0.334, 0.056], ["Ga", 0.6671, 0.6668, 0.0564], ["Ga", 0.834, 0.0008, 0.0561], ["Ga", 0.6672, 0.1675, 0.0559], ["Ga", 0.8331, 0.5002, 0.0565], ["Ga", 0.9983, 0.834, 0.0567], ["Ga", 0.0001, 0.3334, 0.0566], ["N", 0.0, 0.5, 0.0699], ["N", 0.1667, 0.8333, 0.0699], ["N", 0.0, 0.0, 0.0699], ["N", 0.1667, 0.3333, 0.0699], ["N", 0.3333, 0.6667, 0.0699], ["N", 0.3333, 0.1667, 0.0699], ["N", 0.5, 0.5, 0.0699], ["N", 0.6667, 0.8333, 0.0699], ["N", 0.5, 0.0, 0.0699], ["N", 0.6667, 0.3333, 0.0699], ["N", 0.8333, 0.6667, 0.0699], ["N", 0.8333, 0.1667, 0.0699], ["Ga", 0.0, 0.5, 0.1121], ["Ga", 0.1667, 0.8333, 0.1121], ["Ga", 0.0, 0.0, 0.1121], ["Ga", 0.1667, 0.3333, 0.1121], ["Ga", 0.3333, 0.6667, 0.1121], ["Ga", 0.3333, 0.1667, 0.1121], ["Ga", 0.5, 0.5, 0.1121], ["Ga", 0.6667, 0.8333, 0.1121], ["Ga", 0.5, 0.0, 0.1121], ["Ga", 0.6667, 0.3333, 0.1121], ["Ga", 0.8333, 0.6667, 0.1121], ["Ga", 0.8333, 0.1667, 0.1121], ["N", 0.1667, 0.6667, 0.1259], ["N", 0.3333, 1.0, 0.1259], ["N", 0.1667, 0.1667, 0.1259], ["N", 0.3333, 0.5, 0.1259], ["N", 0.5, 0.8333, 0.1259], ["N", 0.5, 0.3333, 0.1259], ["N", 0.6667, 0.6667, 0.1259], ["N", 0.8333, 1.0, 0.1259], ["N", 0.6667, 0.1667, 0.1259], ["N", 0.8333, 0.5, 0.1259], ["N", 0.0, 0.8333, 0.1259], ["N", 1.0, 0.3333, 0.1259], ["Ga", 0.1667, 0.6667, 0.1681], ["Ga", 0.3333, 1.0, 0.1681], ["Ga", 0.1667, 0.1667, 0.1681], ["Ga", 0.3333, 0.5, 0.1681], ["Ga", 0.5, 0.8333, 0.1681], ["Ga", 0.5, 0.3333, 0.1681], ["Ga", 0.6667, 0.6667, 0.1681], ["Ga", 0.8333, 1.0, 0.1681], ["Ga", 0.6667, 0.1667, 0.1681], ["Ga", 0.8333, 0.5, 0.1681], ["Ga", 0.0, 0.8333, 0.1681], ["Ga", 1.0, 0.3333, 0.1681], ["N", 0.0, 0.5, 0.1819], ["N", 0.1667, 0.8333, 0.1819], ["N", 0.0, 0.0, 0.1819], ["N", 0.1667, 0.3333, 0.1819], ["N", 0.3333, 0.6667, 0.1819], ["N", 0.3333, 0.1667, 0.1819], ["N", 0.5, 0.5, 0.1819], ["N", 0.6667, 0.8333, 0.1819], ["N", 0.5, 0.0, 0.1819], ["N", 0.6667, 0.3333, 0.1819], ["N", 0.8333, 0.6667, 0.1819], ["N", 0.8333, 0.1667, 0.1819], ["Ga", 0.0, 0.5, 0.2242], ["Ga", 0.1667, 0.8333, 0.2242], ["Ga", 0.0, 0.0, 0.2242], ["Ga", 0.1667, 0.3333, 0.2242], ["Ga", 0.3333, 0.6667, 0.2242], ["Ga", 0.3333, 0.1667, 0.2242], ["Ga", 0.5, 0.5, 0.2242], ["Ga", 0.6667, 0.8333, 0.2242], ["Ga", 0.5, 0.0, 0.2242], ["Ga", 0.6667, 0.3333, 0.2242], ["Ga", 0.8333, 0.6667, 0.2242], ["Ga", 0.8333, 0.1667, 0.2242], ["N", 0.1667, 0.6667, 0.238], ["N", 0.3333, 1.0, 0.238], ["N", 0.1667, 0.1667, 0.238], ["N", 0.3333, 0.5, 0.238], ["N", 0.5, 0.8333, 0.238], ["N", 0.5, 0.3333, 0.238], ["N", 0.6667, 0.6667, 0.238], ["N", 0.8333, 1.0, 0.238], ["N", 0.6667, 0.1667, 0.238], ["N", 0.8333, 0.5, 0.238], ["N", 0.0, 0.8333, 0.238], ["N", 1.0, 0.3333, 0.238], ["H", 0.3333, 1.0, 0.26], ["H", 0.1667, 0.1667, 0.26], ["H", 0.3333, 0.5, 0.26], ["H", 0.5, 0.8333, 0.26], ["H", 0.6667, 0.6667, 0.26], ["H", 0.6667, 0.1667, 0.26], ["H", 0.8333, 0.5, 0.26], ["H", 0.0, 0.8333, 0.26], ["H", 1.0, 0.3333, 0.26], ["O", 0.3304, 0.6812, 0.6444], ["O", 0.2762, 0.5993, 0.8002], ["O", 0.1724, 0.3207, 0.6456], ["O", 0.6601, 0.8094, 0.9617], ["Al", 0.332, 0.3603, 0.9464], ["O", 0.0471, 0.0221, 0.6436], ["O", 0.6817, 0.1938, 0.9146], ["O", 0.6648, 0.2401, 0.8453], ["N", 0.8032, 0.5962, 0.8518], ["N", 0.1701, 0.5316, 0.9099], ["N", 0.8467, 0.5248, 0.9082], ["Sc", 0.2384, 0.8136, 0.7227], ["Al", 0.1071, 0.8935, 0.8559], ["O", 0.0869, 0.1458, 0.892], ["Al", 0.6257, 0.0282, 0.7184], ["N", 0.0759, 0.616, 0.7062], ["Al", 0.8173, 0.8783, 0.9384], ["Sc", 0.0016, 0.1542, 0.6685], ["O", 0.2348, 0.8962, 0.7651], ["Al", 0.8644, 0.6812, 0.8884], ["O", 0.52, 0.4648, 0.6473], ["Al", 0.1674, 0.9751, 0.6581], ["Sc", 0.0359, 0.5726, 0.8878], ["O", 0.5334, 0.6422, 0.8166], ["Al", 0.6938, 0.9974, 0.7858], ["O", 0.3618, 0.4936, 0.7017], ["O", 0.3194, 0.3837, 0.9099], ["O", 0.1448, 0.823, 0.6417], ["O", 0.0541, 0.7678, 0.8829], ["O", 0.4323, 0.2286, 0.692], ["O", 0.3269, 0.8154, 0.686], ["O", 0.5308, 0.4113, 0.7356], ["O", 0.263, 0.1565, 0.7463], ["O", 0.3193, 0.3978, 0.7789], ["O", 0.8387, 0.81, 0.9051], ["O", 0.5466, 0.039, 0.9579], ["O", 0.8009, 0.922, 0.7952], ["Al", 0.4994, 0.6761, 0.9471], ["Sc", 0.3554, 0.587, 0.8874], ["Sc", 0.5272, 0.2031, 0.9367], ["O", 0.4874, 0.2483, 0.8978], ["Al", 0.4837, 0.7945, 0.7531], ["O", 0.8446, 0.6597, 0.9618], ["O", 0.7473, 0.185, 0.7372], ["Al", 0.9412, 0.0072, 0.8206], ["N", 0.077, 0.3556, 0.7481], ["O", 0.9648, 0.9218, 0.8503], ["O", 0.1681, 0.2061, 0.6955], ["O", 0.9797, 0.4817, 0.6449], ["Al", 0.1782, 0.4397, 0.7813], ["Sc", 0.8956, 0.0016, 0.8823], ["O", 0.7704, 0.1725, 0.7957], ["O", 0.4779, 0.514, 0.9615], ["O", 0.9358, 0.3043, 0.6919], ["O", 0.9622, 0.9645, 0.9604], ["Sc", 0.4268, 0.2829, 0.771], ["Al", 0.1778, 0.9528, 0.795], ["Al", 0.6849, 0.5523, 0.6669], ["Al", 0.168, 0.5237, 0.948], ["Al", 0.5045, 0.1493, 0.6629], ["Al", 0.1904, 0.5215, 0.8346], ["Al", 0.4241, 0.9986, 0.773], ["O", 0.6205, 0.8187, 0.6449], ["O", 0.5149, 0.6928, 0.911], ["O", 0.3547, 0.6875, 0.8508], ["Al", 0.4682, 0.841, 0.6629], ["O", 0.6714, 0.2938, 0.6461], ["O", 0.8394, 0.4354, 0.7407], ["O", 0.8538, 0.1765, 0.6441], ["Al", 0.4336, 0.7328, 0.8165], ["O", 0.887, 0.7306, 0.7276], ["O", 0.3346, 0.1247, 0.6447], ["N", 0.1569, 0.9474, 0.698], ["O", 0.5849, 0.4535, 0.7927], ["O", 0.8164, 0.672, 0.6455], ["Al", 0.9503, 0.6156, 0.8277], ["Al", 0.9794, 0.8984, 0.7102], ["Al", 0.2646, 0.1293, 0.7091], ["O", 0.6017, 0.1406, 0.6931], ["O", 0.4936, 0.9966, 0.6441], ["Al", 0.5221, 0.5567, 0.721], ["O", 0.8705, 0.4671, 0.8049], ["Sc", 0.097, 0.1668, 0.7577], ["O", 0.6812, 0.9374, 0.7484], ["O", 0.0691, 0.5739, 0.845], ["O", 0.0864, 0.8103, 0.8203], ["O", 0.3078, 0.6736, 0.7421], ["Sc", 0.7241, 0.3345, 0.8848], ["O", 0.8493, 0.1884, 0.9627], ["O", 0.9634, 0.9895, 0.7409], ["O", 0.3571, 0.2206, 0.9588], ["O", 0.3367, 0.6621, 0.962], ["O", 0.8737, 0.9397, 0.6875], ["N", 0.5012, 0.8871, 0.792], ["Sc", 0.4583, 0.1598, 0.842], ["Sc", 0.6118, 0.517, 0.834], ["Sc", 0.7466, 0.3252, 0.7782], ["O", 0.7515, 0.475, 0.692], ["Sc", 0.8783, 0.278, 0.8324], ["O", 0.22, 0.4152, 0.8606], ["Al", 0.7, 0.8253, 0.6782], ["O", 0.3637, 0.0802, 0.8026], ["O", 0.0709, 0.3656, 0.8122], ["Al", 0.4937, 0.5485, 0.7834], ["Sc", 0.7787, 0.8248, 0.7556], ["O", 0.4468, 0.3328, 0.8468], ["O", 0.267, 0.0482, 0.8611], ["Sc", 0.1986, 0.5162, 0.7174], ["O", 0.5948, 0.8881, 0.6938], ["Al", 0.7187, 0.0942, 0.9383], ["Al", 0.8446, 0.5152, 0.9469], ["Sc", 0.6215, 0.3014, 0.7184], ["Sc", 0.0862, 0.3267, 0.8925], ["O", 0.6866, 0.3628, 0.9608], ["Al", 0.8458, 0.3202, 0.6604], ["O", 0.7839, 0.002, 0.9185], ["O", 0.1856, 0.3739, 0.9612], ["Sc", 0.1505, 0.6681, 0.6632], ["O", 0.0892, 0.055, 0.7968], ["O", 0.6445, 0.6534, 0.6924], ["O", 0.5416, 0.193, 0.7621], ["O", 0.921, 0.3431, 0.8766], ["N", 0.5582, 0.6691, 0.7532], ["O", 0.4607, 0.9425, 0.7381], ["Al", 0.9133, 0.3205, 0.7291], ["O", 0.8871, 0.1018, 0.8435], ["Al", 0.8999, 0.5814, 0.7161], ["Sc", 0.3075, 0.2423, 0.8806], ["Sc", 0.3337, 0.3541, 0.6704], ["O", 0.0117, 0.5197, 0.9618]]}, "structure_after_r2scan": {"lattice_angstrom": [[9.567, 5.524, 0.0], [-9.567, 5.524, 0.0], [0.0, 0.0, 46.341]], "sites_fractional": [["Ga", 0.996, 0.4946, 0.6045], ["Ga", 0.164, 0.8291, 0.6021], ["Ga", 0.0033, 0.9987, 0.6045], ["Ga", 0.1673, 0.3315, 0.6055], ["Ga", 0.3344, 0.665, 0.6052], ["Ga", 0.3319, 0.1598, 0.6043], ["Ga", 0.5046, 0.4961, 0.6069], ["Ga", 0.6612, 0.8285, 0.6062], ["Ga", 0.4988, 0.997, 0.6041], ["Ga", 0.6676, 0.3279, 0.6058], ["Ga", 0.8327, 0.6674, 0.6066], ["Ga", 0.8336, 0.1624, 0.6041], ["N", 0.1643, 0.6607, 0.5912], ["N", 0.3324, 0.9955, 0.59], ["N", 0.1695, 0.1668, 0.5907], ["N", 0.3375, 0.4982, 0.5928], ["N", 0.4988, 0.8315, 0.5907], ["N", 0.5006, 0.328, 0.5923], ["N", 0.664, 0.6641, 0.592], ["N", 0.8324, 0.994, 0.5924], ["N", 0.6673, 0.163, 0.5909], ["N", 0.83, 0.4979, 0.5919], ["N", 0.9969, 0.8305, 0.5905], ["N", 0.0015, 0.331, 0.5909], ["Ga", 0.1664, 0.6654, 0.5492], ["Ga", 0.3337, 0.9998, 0.5486], ["Ga", 0.1672, 0.1671, 0.5492], ["Ga", 0.3344, 0.4997, 0.5502], ["Ga", 0.5001, 0.8333, 0.5493], ["Ga", 0.5004, 0.333, 0.5499], ["Ga", 0.6662, 0.6663, 0.55], ["Ga", 0.8329, 0.9987, 0.5498], ["Ga", 0.6667, 0.1664, 0.5492], ["Ga", 0.8326, 0.5001, 0.5498], ["Ga", 0.9986, 0.8327, 0.549], ["Ga", 0.0007, 0.3333, 0.5492], ["N", 0.0, 0.5, 0.5356], ["N", 0.1667, 0.8333, 0.5356], ["N", 0.0, 0.0, 0.5356], ["N", 0.1667, 0.3333, 0.5356], ["N", 0.3333, 0.6667, 0.5356], ["N", 0.3333, 0.1667, 0.5356], ["N", 0.5, 0.5, 0.5356], ["N", 0.6667, 0.8333, 0.5356], ["N", 0.5, 0.0, 0.5356], ["N", 0.6667, 0.3333, 0.5356], ["N", 0.8333, 0.6667, 0.5356], ["N", 0.8333, 0.1667, 0.5356], ["Ga", 0.0, 0.5, 0.4934], ["Ga", 0.1667, 0.8333, 0.4934], ["Ga", 0.0, 0.0, 0.4934], ["Ga", 0.1667, 0.3333, 0.4934], ["Ga", 0.3333, 0.6667, 0.4934], ["Ga", 0.3333, 0.1667, 0.4934], ["Ga", 0.5, 0.5, 0.4934], ["Ga", 0.6667, 0.8333, 0.4934], ["Ga", 0.5, 0.0, 0.4934], ["Ga", 0.6667, 0.3333, 0.4934], ["Ga", 0.8333, 0.6667, 0.4934], ["Ga", 0.8333, 0.1667, 0.4934], ["N", 0.1667, 0.6667, 0.4796], ["N", 0.3333, 1.0, 0.4796], ["N", 0.1667, 0.1667, 0.4796], ["N", 0.3333, 0.5, 0.4796], ["N", 0.5, 0.8333, 0.4796], ["N", 0.5, 0.3333, 0.4796], ["N", 0.6667, 0.6667, 0.4796], ["N", 0.8333, 1.0, 0.4796], ["N", 0.6667, 0.1667, 0.4796], ["N", 0.8333, 0.5, 0.4796], ["N", 0.0, 0.8333, 0.4796], ["N", 1.0, 0.3333, 0.4796], ["Ga", 0.1667, 0.6667, 0.4373], ["Ga", 0.3333, 1.0, 0.4373], ["Ga", 0.1667, 0.1667, 0.4373], ["Ga", 0.3333, 0.5, 0.4373], ["Ga", 0.5, 0.8333, 0.4373], ["Ga", 0.5, 0.3333, 0.4373], ["Ga", 0.6667, 0.6667, 0.4373], ["Ga", 0.8333, 1.0, 0.4373], ["Ga", 0.6667, 0.1667, 0.4373], ["Ga", 0.8333, 0.5, 0.4373], ["Ga", 0.0, 0.8333, 0.4373], ["Ga", 1.0, 0.3333, 0.4373], ["N", 0.0, 0.5, 0.4235], ["N", 0.1667, 0.8333, 0.4235], ["N", 0.0, 0.0, 0.4235], ["N", 0.1667, 0.3333, 0.4235], ["N", 0.3333, 0.6667, 0.4235], ["N", 0.3333, 0.1667, 0.4235], ["N", 0.5, 0.5, 0.4235], ["N", 0.6667, 0.8333, 0.4235], ["N", 0.5, 0.0, 0.4235], ["N", 0.6667, 0.3333, 0.4235], ["N", 0.8333, 0.6667, 0.4235], ["N", 0.8333, 0.1667, 0.4235], ["Ga", 0.0, 0.5, 0.3813], ["Ga", 0.1667, 0.8333, 0.3813], ["Ga", 0.0, 0.0, 0.3813], ["Ga", 0.1667, 0.3333, 0.3813], ["Ga", 0.3333, 0.6667, 0.3813], ["Ga", 0.3333, 0.1667, 0.3813], ["Ga", 0.5, 0.5, 0.3813], ["Ga", 0.6667, 0.8333, 0.3813], ["Ga", 0.5, 0.0, 0.3813], ["Ga", 0.6667, 0.3333, 0.3813], ["Ga", 0.8333, 0.6667, 0.3813], ["Ga", 0.8333, 0.1667, 0.3813], ["N", 0.1667, 0.6667, 0.3675], ["N", 0.3333, 1.0, 0.3675], ["N", 0.1667, 0.1667, 0.3675], ["N", 0.3333, 0.5, 0.3675], ["N", 0.5, 0.8333, 0.3675], ["N", 0.5, 0.3333, 0.3675], ["N", 0.6667, 0.6667, 0.3675], ["N", 0.8333, 1.0, 0.3675], ["N", 0.6667, 0.1667, 0.3675], ["N", 0.8333, 0.5, 0.3675], ["N", 0.0, 0.8333, 0.3675], ["N", 1.0, 0.3333, 0.3675], ["H", 0.3333, 1.0, 0.3455], ["H", 0.1667, 0.1667, 0.3455], ["H", 0.3333, 0.5, 0.3455], ["H", 0.5, 0.8333, 0.3455], ["H", 0.6667, 0.6667, 0.3455], ["H", 0.6667, 0.1667, 0.3455], ["H", 0.8333, 0.5, 0.3455], ["H", 0.0, 0.8333, 0.3455], ["H", 1.0, 0.3333, 0.3455], ["Ga", 0.9973, 0.5016, 0.0018], ["Ga", 0.1665, 0.8373, 0.0064], ["Ga", 0.9941, 0.0003, 0.9973], ["Ga", 0.1649, 0.3378, 0.0009], ["Ga", 0.337, 0.6704, 0.0021], ["Ga", 0.3336, 0.1759, 0.9982], ["Ga", 0.5023, 0.5047, 0.0009], ["Ga", 0.6715, 0.8366, 0.0012], ["Ga", 0.5101, 0.0067, 0.9975], ["Ga", 0.6697, 0.3383, 0.0005], ["Ga", 0.835, 0.6698, 0.9997], ["Ga", 0.8353, 0.1721, 0.0004], ["N", 0.1688, 0.6706, 0.0143], ["N", 0.3378, 0.0066, 0.011], ["N", 0.1639, 0.1677, 0.0122], ["N", 0.3343, 0.5026, 0.0153], ["N", 0.5031, 0.8389, 0.0135], ["N", 0.5008, 0.3369, 0.0138], ["N", 0.6686, 0.6688, 0.0145], ["N", 0.8333, 0.0034, 0.0145], ["N", 0.667, 0.1713, 0.0145], ["N", 0.8344, 0.5031, 0.0151], ["N", 0.0011, 0.8378, 0.0144], ["N", 0.0022, 0.3386, 0.0149], ["Ga", 0.1667, 0.6657, 0.0569], ["Ga", 0.3366, 0.0032, 0.0556], ["Ga", 0.1656, 0.1662, 0.055], ["Ga", 0.3335, 0.4996, 0.0566], ["Ga", 0.5013, 0.8351, 0.0558], ["Ga", 0.5006, 0.3342, 0.0558], ["Ga", 0.6668, 0.6666, 0.0562], ["Ga", 0.8336, 0.0007, 0.0559], ["Ga", 0.6672, 0.1675, 0.0558], ["Ga", 0.8329, 0.5001, 0.0564], ["Ga", 0.998, 0.8339, 0.0564], ["Ga", 0.0, 0.3333, 0.0564], ["N", 0.0, 0.5, 0.0699], ["N", 0.1667, 0.8333, 0.0699], ["N", 0.0, 0.0, 0.0699], ["N", 0.1667, 0.3333, 0.0699], ["N", 0.3333, 0.6667, 0.0699], ["N", 0.3333, 0.1667, 0.0699], ["N", 0.5, 0.5, 0.0699], ["N", 0.6667, 0.8333, 0.0699], ["N", 0.5, 0.0, 0.0699], ["N", 0.6667, 0.3333, 0.0699], ["N", 0.8333, 0.6667, 0.0699], ["N", 0.8333, 0.1667, 0.0699], ["Ga", 0.0, 0.5, 0.1121], ["Ga", 0.1667, 0.8333, 0.1121], ["Ga", 0.0, 0.0, 0.1121], ["Ga", 0.1667, 0.3333, 0.1121], ["Ga", 0.3333, 0.6667, 0.1121], ["Ga", 0.3333, 0.1667, 0.1121], ["Ga", 0.5, 0.5, 0.1121], ["Ga", 0.6667, 0.8333, 0.1121], ["Ga", 0.5, 0.0, 0.1121], ["Ga", 0.6667, 0.3333, 0.1121], ["Ga", 0.8333, 0.6667, 0.1121], ["Ga", 0.8333, 0.1667, 0.1121], ["N", 0.1667, 0.6667, 0.1259], ["N", 0.3333, 1.0, 0.1259], ["N", 0.1667, 0.1667, 0.1259], ["N", 0.3333, 0.5, 0.1259], ["N", 0.5, 0.8333, 0.1259], ["N", 0.5, 0.3333, 0.1259], ["N", 0.6667, 0.6667, 0.1259], ["N", 0.8333, 1.0, 0.1259], ["N", 0.6667, 0.1667, 0.1259], ["N", 0.8333, 0.5, 0.1259], ["N", 0.0, 0.8333, 0.1259], ["N", 1.0, 0.3333, 0.1259], ["Ga", 0.1667, 0.6667, 0.1681], ["Ga", 0.3333, 1.0, 0.1681], ["Ga", 0.1667, 0.1667, 0.1681], ["Ga", 0.3333, 0.5, 0.1681], ["Ga", 0.5, 0.8333, 0.1681], ["Ga", 0.5, 0.3333, 0.1681], ["Ga", 0.6667, 0.6667, 0.1681], ["Ga", 0.8333, 1.0, 0.1681], ["Ga", 0.6667, 0.1667, 0.1681], ["Ga", 0.8333, 0.5, 0.1681], ["Ga", 0.0, 0.8333, 0.1681], ["Ga", 1.0, 0.3333, 0.1681], ["N", 0.0, 0.5, 0.1819], ["N", 0.1667, 0.8333, 0.1819], ["N", 0.0, 0.0, 0.1819], ["N", 0.1667, 0.3333, 0.1819], ["N", 0.3333, 0.6667, 0.1819], ["N", 0.3333, 0.1667, 0.1819], ["N", 0.5, 0.5, 0.1819], ["N", 0.6667, 0.8333, 0.1819], ["N", 0.5, 0.0, 0.1819], ["N", 0.6667, 0.3333, 0.1819], ["N", 0.8333, 0.6667, 0.1819], ["N", 0.8333, 0.1667, 0.1819], ["Ga", 0.0, 0.5, 0.2242], ["Ga", 0.1667, 0.8333, 0.2242], ["Ga", 0.0, 0.0, 0.2242], ["Ga", 0.1667, 0.3333, 0.2242], ["Ga", 0.3333, 0.6667, 0.2242], ["Ga", 0.3333, 0.1667, 0.2242], ["Ga", 0.5, 0.5, 0.2242], ["Ga", 0.6667, 0.8333, 0.2242], ["Ga", 0.5, 0.0, 0.2242], ["Ga", 0.6667, 0.3333, 0.2242], ["Ga", 0.8333, 0.6667, 0.2242], ["Ga", 0.8333, 0.1667, 0.2242], ["N", 0.1667, 0.6667, 0.238], ["N", 0.3333, 1.0, 0.238], ["N", 0.1667, 0.1667, 0.238], ["N", 0.3333, 0.5, 0.238], ["N", 0.5, 0.8333, 0.238], ["N", 0.5, 0.3333, 0.238], ["N", 0.6667, 0.6667, 0.238], ["N", 0.8333, 1.0, 0.238], ["N", 0.6667, 0.1667, 0.238], ["N", 0.8333, 0.5, 0.238], ["N", 0.0, 0.8333, 0.238], ["N", 1.0, 0.3333, 0.238], ["H", 0.3333, 1.0, 0.26], ["H", 0.1667, 0.1667, 0.26], ["H", 0.3333, 0.5, 0.26], ["H", 0.5, 0.8333, 0.26], ["H", 0.6667, 0.6667, 0.26], ["H", 0.6667, 0.1667, 0.26], ["H", 0.8333, 0.5, 0.26], ["H", 0.0, 0.8333, 0.26], ["H", 1.0, 0.3333, 0.26], ["O", 0.3302, 0.6868, 0.6443], ["O", 0.2672, 0.6011, 0.8004], ["O", 0.1731, 0.3235, 0.6452], ["O", 0.6559, 0.8075, 0.9614], ["Al", 0.3289, 0.359, 0.9458], ["O", 0.0464, 0.026, 0.6434], ["O", 0.6741, 0.1872, 0.9147], ["O", 0.6575, 0.232, 0.8456], ["N", 0.7921, 0.5935, 0.8514], ["N", 0.1655, 0.5299, 0.9096], ["N", 0.8367, 0.5189, 0.9078], ["Sc", 0.2349, 0.8173, 0.7231], ["Al", 0.0985, 0.887, 0.8557], ["O", 0.0817, 0.1424, 0.8912], ["Al", 0.6214, 0.032, 0.7191], ["N", 0.0726, 0.6196, 0.706], ["Al", 0.8133, 0.8765, 0.938], ["Sc", 0.0012, 0.1587, 0.6685], ["O", 0.23, 0.9, 0.7648], ["Al", 0.8545, 0.6757, 0.8879], ["O", 0.5198, 0.4698, 0.6472], ["Al", 0.1664, 0.9795, 0.6582], ["Sc", 0.0271, 0.5672, 0.8879], ["O", 0.5217, 0.6433, 0.8177], ["Al", 0.6875, 0.9939, 0.7869], ["O", 0.3603, 0.4992, 0.7017], ["O", 0.3136, 0.3798, 0.9093], ["O", 0.1449, 0.8277, 0.6416], ["O", 0.0444, 0.7617, 0.8827], ["O", 0.4292, 0.2351, 0.6917], ["O", 0.3244, 0.8174, 0.6863], ["O", 0.5282, 0.4155, 0.7352], ["O", 0.26, 0.1625, 0.7465], ["O", 0.3124, 0.4011, 0.7784], ["O", 0.8322, 0.8062, 0.9049], ["O", 0.5419, 0.0343, 0.9581], ["O", 0.7953, 0.9183, 0.7954], ["Al", 0.4951, 0.6745, 0.9467], ["Sc", 0.3491, 0.5863, 0.8867], ["Sc", 0.5219, 0.1977, 0.9368], ["O", 0.4785, 0.2378, 0.898], ["Al", 0.4793, 0.7978, 0.7536], ["O", 0.8413, 0.6562, 0.9616], ["O", 0.7447, 0.1905, 0.7371], ["Al", 0.9352, 0.0034, 0.8206], ["N", 0.0721, 0.3596, 0.7478], ["O", 0.9583, 0.9179, 0.8501], ["O", 0.1672, 0.2114, 0.6952], ["O", 0.9808, 0.4854, 0.6445], ["Al", 0.1709, 0.4422, 0.7814], ["Sc", 0.8896, 0.9977, 0.8818], ["O", 0.7672, 0.1691, 0.7959], ["O", 0.4747, 0.5127, 0.961], ["O", 0.9327, 0.3075, 0.6915], ["O", 0.958, 0.9621, 0.9602], ["Sc", 0.4257, 0.29, 0.7708], ["Al", 0.1719, 0.951, 0.7953], ["Al", 0.6838, 0.5604, 0.6671], ["Al", 0.1642, 0.5218, 0.9478], ["Al", 0.5027, 0.1526, 0.6629], ["Al", 0.1808, 0.5212, 0.8346], ["Al", 0.4191, 0.001, 0.7734], ["O", 0.6206, 0.8247, 0.645], ["O", 0.5084, 0.6896, 0.9107], ["O", 0.3419, 0.6897, 0.8512], ["Al", 0.4667, 0.8452, 0.6633], ["O", 0.6711, 0.295, 0.646], ["O", 0.8353, 0.4397, 0.7401], ["O", 0.8559, 0.1818, 0.6434], ["Al", 0.4232, 0.735, 0.8172], ["O", 0.8843, 0.7364, 0.7276], ["O", 0.3341, 0.1274, 0.6445], ["N", 0.1553, 0.9532, 0.698], ["O", 0.576, 0.4588, 0.793], ["O", 0.8152, 0.6763, 0.6451], ["Al", 0.9373, 0.6098, 0.8276], ["Al", 0.9783, 0.9052, 0.7107], ["Al", 0.263, 0.1352, 0.7095], ["O", 0.593, 0.1413, 0.6937], ["O", 0.492, 0.9997, 0.6441], ["Al", 0.5199, 0.5618, 0.7213], ["O", 0.8587, 0.4611, 0.805], ["Sc", 0.0947, 0.1714, 0.7588], ["O", 0.6765, 0.9408, 0.749], ["O", 0.0557, 0.568, 0.8448], ["O", 0.077, 0.8054, 0.8199], ["O", 0.3043, 0.6779, 0.7423], ["Sc", 0.7164, 0.3276, 0.8848], ["O", 0.8441, 0.1856, 0.9625], ["O", 0.9606, 0.996, 0.7411], ["O", 0.3534, 0.2194, 0.9586], ["O", 0.3332, 0.6605, 0.9618], ["O", 0.8734, 0.9459, 0.6875], ["N", 0.4942, 0.8879, 0.7923], ["Sc", 0.4516, 0.1528, 0.8423], ["Sc", 0.5998, 0.515, 0.8344], ["Sc", 0.7447, 0.3201, 0.7773], ["O", 0.749, 0.4812, 0.6917], ["Sc", 0.8709, 0.2744, 0.8327], ["O", 0.2129, 0.4164, 0.8602], ["Al", 0.699, 0.8324, 0.6787], ["O", 0.3574, 0.0772, 0.803], ["O", 0.0635, 0.3648, 0.812], ["Al", 0.4855, 0.5533, 0.7841], ["Sc", 0.7747, 0.8278, 0.7554], ["O", 0.4396, 0.3256, 0.8471], ["O", 0.2586, 0.041, 0.861], ["Sc", 0.1973, 0.5209, 0.7178], ["O", 0.5932, 0.8942, 0.6941], ["Al", 0.7134, 0.0897, 0.9383], ["Al", 0.8394, 0.5114, 0.9465], ["Sc", 0.619, 0.3075, 0.7182], ["Sc", 0.0814, 0.3235, 0.8923], ["O", 0.6827, 0.3594, 0.9608], ["Al", 0.8465, 0.3243, 0.66], ["O", 0.7796, 0.9996, 0.9184], ["O", 0.1833, 0.3729, 0.9609], ["Sc", 0.1499, 0.6735, 0.6636], ["O", 0.0834, 0.0531, 0.797], ["O", 0.6424, 0.6601, 0.6925], ["O", 0.5377, 0.1962, 0.7626], ["O", 0.9147, 0.3389, 0.877], ["N", 0.5528, 0.6723, 0.7535], ["O", 0.4563, 0.9459, 0.7385], ["Al", 0.91, 0.3253, 0.7285], ["O", 0.8802, 0.0973, 0.8434], ["Al", 0.8965, 0.5868, 0.7161], ["Sc", 0.3014, 0.2335, 0.8809], ["Sc", 0.3337, 0.3597, 0.6707], ["O", 0.0077, 0.5169, 0.9616]]}, "definitions": "The barrier for holes is the channel's valence edge less the insulator's, and that for electrons is the insulator's conduction edge less the channel's. By our own rule, the glass's valence edge passes over one filled level for every 20 anions, which in oxides usually puts it 0.2 to 0.7 eV under the highest, and with nitrogen can put it further. Its conduction edge passes over up to as many empty levels that are spread over fewer than ten atoms.", "run_times": ["r²SCAN and HSE06 on the channel's crystal (4 atoms): 11 s on 16 vCPUs (Intel Xeon).", "melt, quench and vibrations of the glass with PET-MAD, 6 runs (119 atoms): 2,508 to 2,598 s each on 4 vCPUs (AMD EPYC).", "r²SCAN relaxation of the glass in the DFT code, 6 runs (119 atoms): 114 to 399 s each on 16 vCPUs (AMD EPYC).", "levels of the glass in the DFT code, once with HSE06 and twice with dielectric-dependent PBE0, 6 runs (119 atoms): 229 to 362 s each on 16 vCPUs (AMD EPYC).", "melt and quench of the insulator on the channel with PET-MAD, 10 runs (298 atoms): 1,165 to 2,798 s each on 16 vCPUs (AMD EPYC).", "r²SCAN relaxation of the stack in the DFT code, 10 runs (388 atoms): 379 to 977 s each on 16 vCPUs (AMD EPYC, Intel Xeon)."]}